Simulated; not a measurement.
{"title": "A matched pair for the selective deposition of Cu: Cu(dmap)₂, with BuSH as the inhibitor, on TiN(100) and on SiO₂", "precursor": "Cu(dmap)₂ [bis(1-dimethylamino-2-propoxo)copper]", "inhibitor": "BuSH [butanethiol]", "co-reactant": "H₂ [hydrogen]", "series": ["Selective deposition: each precursor, after BuSH [butanethiol], on two surfaces. The first is bare TiN(100), and the second is amorphous SiO₂ with 4.1 OH per nm²"], "method": "Plane-wave PAW DFT, on periodic slabs. Learned potentials quenched any glass and proposed the poses and paths, and r²SCAN+rVV10 refined the lowest, so it gives the structures, bond lengths and charges. The other functionals' energies are single points on those structures, with hybrids only where the slab has a gap. A lower pose or path may exist, and only a few sorts of first reaction were searched. On a layer those were up to three sorts at what is left of the surface, and one attack on the inhibitor.", "known_errors": "Such calculations failed our test of whether they predict a measured selectivity. A kinetic rule, which we fixed beforehand, turned their energies into a call of growth on one surface, on the other, or with no selectivity. It was right for 22 of 50 published cases (44%), where always saying “no selectivity” is right for 25. Of the 25 selective cases it got 6 and had 3 backwards, and it called 9 of the other 25 selective. Where all the functionals agreed it was right for 19 of 38. On 24 further cases it got 11, as does that same guess. This tests the slabs, the energies and that rule together, and says nothing of any one energy's accuracy. The simpler comparisons of rates that are given here weren't tested themselves, and neither they nor the methods' agreement should be read as a forecast of whether or where a film grows. Each surface is one small, ideal patch, which is taken to stay as it is. A rate is that of the most reactive site that was found, however scarce, so a face with few such sites can seem as reactive as one with many. Steps, grain boundaries, dirt, later reactions, the precursor's decomposition in the gas and the growth of nuclei are left out, so a ratio of first steps' rates isn't a film's selectivity. This method's transition states missed our check against measurements: r²SCAN+rVV10 put 18 of 19, mostly of small molecules on silicon and metals, lower against the gas than experiments do, and was off by 0.38 eV on average (76% of their mean size, or 3.7 decades in a rate at 250 °C), and rev-vdW-DF2 by 0.30 eV (59%). A second check judged r²SCAN+rVV10's mean errors by pass marks that we fixed beforehand. Its measurements are mostly of small molecules, and its desorptions mostly of weakly bound ones, near 200 K. The 55 free-energy barriers to desorption from metals were 22% off, mostly too high, which passes, but is no better than guessing one value for all (rev-vdW-DF2 was 30% off, mostly too low, and misses). Without Au and Ag r²SCAN+rVV10's error is 32%, which would miss. The 31 on bare oxides and graphite were 18% off, which passes (rev-vdW-DF2 was 29% off, and misses). The 20 prefactors of desorption were 1.5 decades off, mostly too high, which only just passes, but is no better than guessing one value for all. The 16 free-energy barriers to a first reaction on metals were 26% off, mostly too low, which misses (rev-vdW-DF2 was 26% off, mostly too low, and misses). The 14 free-energy barriers to a layer's decomposition on metals were 51% off, mostly too high, which misses, and is no better than guessing one value for all (rev-vdW-DF2 was 50% off, and misses). The worst was four times too high, in a perfect layer that left its fragments no free site, and 3 more layers gave no value. The 10 chances that a precursor reacts at a collision were 4.2 decades off, too high in 8, which misses, and is no better than guessing one value for all (rev-vdW-DF2 was 4.0 decades off, too high in 8, and misses). About half of those references are our estimates from the dose that saturates a face, whereas the calculation is for its best site. The 12 chances that H₂ or CH₄ reacts at a collision with a metal were 1.6 decades off, too high in 12, which passes (rev-vdW-DF2 was 1.0 decades off, too high in 10, and passes). The 43 full layers' densities were 27% off, which misses. On metals the outcome was right for 42 of 43 molecules that react on heating, and 18 of 27 that leave whole, which misses. Another 5 of its slowest cases hadn't ended. No rate was checked for a precursor of Mo, Ru or Hf, on a native oxide, or for any precursor on a layer. The SiO₂ slab isn't in its lowest form. The values here count from the slab as it was prepared, unless they say otherwise.", "definitions": "Energies are electronic ones, in eV, with no zero-point term. A binding energy, a top and a reaction energy count from the surface and the molecule apart, and are negative where they lie lower. A reaction's top is its highest saddle, or what stands in for one, and its products may lie higher still. Its barrier is that top above the whole molecule's bound state, as it's given. No barrier was searched between that state and the gas or a path's start, so the desorption barrier is taken as the binding's size. A reaction's values are those of the site where its path was followed, and its product may lie lower at another. A table of the fastest reaction's rates takes each method's own fastest at each temperature. But on a layer each reaction's way in from the gas was followed too, and gives the top where it's the harder step. A layer's loss counts from the intact layer, with any co-reactant apart. It's that of one of the better-held molecules, so a weaker one may go sooner, and the last ones later. A method that has no value for it is given r²SCAN+rVV10's in the fates. Those and the uptakes are a freshly dosed layer's, before any co-reactant. A star marks what is bound to the surface, and ·H a molecule or ligand that has taken up a hydrogen.", "rates": {"about": "Rates are by transition-state theory, from each named method's energies on r²SCAN+rVV10's structures, with a value for each temperature. The spread is the range of the methods' logarithms. rev-vdW-DF2 and optB88-vdW are close kin, so their agreement shows little. Gases are ideal, with their translation, rigid rotation, symmetry number and spin. Calculated vibrations are r²SCAN+rVV10's harmonic ones, of the whole molecule and of the surface's light atoms that it engages. A small imaginary one counts as real, and any under 50 cm⁻¹ is raised to that. Estimated vibrations come from a rule of ours, which turns a gas's rigid motions into soft vibrations and is fitted to calculated ones, so their prefactors are only typical ones. On 919 calculated states, most of them outside that fit, it misses the free energy's thermal part by 12% on average (about 13-fold in a rate at 280 °C), and by far more with bulky ligands, so it's shifted to match a like calculated state where there is one. For a bulky precursor that is bonded or reacting on an insulator's layer, that shift instead comes from fits of ours to how tightly its structure is held, made on about 4,000 calculated states. With each face left out in turn, they miss those states' thermal part by 5% on average (about threefold in a rate at 250 °C). They're less sure in the most crowded states, and at a top that is no saddle. On a conductor's layer the same fits are used, and are less sure, since they were made on insulators. They're corrected there by half of their mean miss on the clean face, for that precursor or else for others. Every site is taken to cover 0.2 nm², to match the calculated one, to ignore its neighbours and to trap each molecule that strikes it while it's empty. Desorption follows from that by detailed balance. “At once” marks a constant over kT/h, about 10¹³ s⁻¹, where this theory fails and no spread is given. A reaction's rate is how fast an unreacted site is converted for good, if that were its only reaction. A product can fall back until its by-product leaves, or until a further step uses it up, which is assumed to take a second. Only the time that a site spends unreacted is counted, so a rate can exceed that step's. A layer's group that leaves as a molecule counts as lost only once it's in the gas. An H atom that splits off an arriving molecule on a metal is assumed not to return. The rate includes the wait for a molecule, so it can't exceed the collisions, and methods that all reach that limit may still differ on the barrier. Tunnelling, other conformers and a weakly bound molecule's free gliding are left out, so the spread isn't the whole error. These are single steps on an ideal face, and not rates of growth.", "celsius": [150, 250, 350], "pressures_Pa": {"precursor": 10, "inhibitor": 100, "co-reactant": 100}}, "surfaces": {"TiN(100)": {"is": "bare TiN(100)", "work_function_eV": {"r²SCAN+rVV10": 2.78}}, "SiO₂": {"is": "amorphous SiO₂ with 4.1 OH per nm²", "note": "This is one patch of 1.5 nm² of one glass, whose sites differ from each other and from other patches'. It has strained small rings, and hollows about 5 Å deep.", "slab's_band_edges_from_the_vacuum_eV": {"r²SCAN+rVV10": {"highest_filled": -8.15, "lowest_empty": -1.93}, "HSE06-D3(BJ)": {"highest_filled": -9.09, "lowest_empty": -1.75}}}}, "precursor_on_the_clean_surfaces": {"TiN(100)": {"cell": "1.78 nm², 160 atoms before the gas, 3×3 k-points and 540 eV", "doubts": ["Some of these results are doubtful; see the notes after them."], "whole_molecule": {"held_by": "2 bonds between its O and the face's Ti, 1 bond between its Cu and the face's N and 1 bond between its N and the face's Ti", "shortest_distances_Å": {"its O to the face's Ti": 1.96, "its Cu to the face's N": 1.9, "its N to the face's Ti": 2.45}, "its_most_stretched_bond": "Cu–N, by 134%", "bader_charge_of_the_bound_molecule_e": -0.7, "binding_energy_eV": {"r²SCAN+rVV10": -4.4, "rev-vdW-DF2": -4.01, "optB88-vdW": -4.36, "spread": "0.39 eV (9%)"}, "vibrations": "calculated", "desorption": {"log10_prefactor_per_second_at_250_C": 20.0, "log10_rate_constant_per_second": {"r²SCAN+rVV10": [-31.4, -21.5, -14.9], "rev-vdW-DF2": [-26.8, -17.8, -11.7], "optB88-vdW": [-31.0, -21.2, -14.6], "spread": [4.6, 3.7, 3.2]}}}, "fastest_reaction_by_r²SCAN+rVV10_at_250_C": {"equation": "Cu(dmap)₂ → Cu(dmap)* + dmap*", "doubts": ["Some of these results are doubtful; see the notes after them."], "sort": "scission of its Cu–dmap bond", "lengths_at_its_top_Å": {"Cu–O, parting": 3.34, "Cu–N, parting": 4.81}, "bader_charge_of_the_gas's_atoms_at_its_end_e": -0.81, "reaction_energy_eV": {"r²SCAN+rVV10": -4.11, "rev-vdW-DF2": -3.8, "optB88-vdW": -4.14, "spread": "0.34 eV (8%)"}, "vibrations": "calculated", "log10_prefactor_per_second_at_250_C": 13.0, "notes_on_the_results": {"doubts": ["By r²SCAN+rVV10 at 250 °C its product mostly falls back, so its rate rests on the assumed further step, and would be higher if that is quicker.", "One of its bonds parts where no saddle was located, so its saddle is that of another stage."]}}, "other_reactions": [{"equation": "Cu(dmap)₂ → C₁₀H₂₃CuN₂O₂* + H*, by C–H scission, with the H going to the face's N", "r²SCAN+rVV10": {"reaction_energy_eV": -3.1}, "notes_on_the_results": {"doubts": ["At 250 °C its product mostly falls back."]}}], "notes_on_the_results": {"doubts": ["The bound molecule has a bond far longer than in the gas (Cu–N, by 134%), so it's only loosely called whole. Its binding, and the barriers that count from it, are those of a molecule that has already opened or partly come apart."]}}, "SiO₂": {"cell": "1.45 nm², 101 atoms before the gas, 1×1 k-points and 540 eV", "whole_molecule": {"held_by": "2 hydrogen bonds between its O and the face's H", "shortest_distances_Å": {"its O to the face's H": 1.37}, "bader_charge_of_the_bound_molecule_e": 0.2, "binding_energy_eV": {"r²SCAN+rVV10": -2.03, "rev-vdW-DF2": -1.91, "optB88-vdW": -2.25, "HSE06-D3(BJ)": -2.11, "ωB97M-V": -2.01, "spread": "0.34 eV (17%)"}, "vibrations": "calculated", "desorption": {"log10_prefactor_per_second_at_250_C": 20.0, "log10_rate_constant_per_second": {"r²SCAN+rVV10": [-3.9, 0.7, 3.8], "rev-vdW-DF2": [-2.4, 1.9, 4.8], "optB88-vdW": [-6.4, -1.4, 2.0], "HSE06-D3(BJ)": [-4.8, -0.1, 3.2], "ωB97M-V": [-3.6, 1.0, 4.0], "spread": [4.0, 3.3, 2.8]}}}, "fastest_reaction_by_r²SCAN+rVV10_at_250_C": {"equation": "O–H* + Cu(dmap)₂ → O–Cu(dmap)* + Hdmap", "sort": "exchange of its dmap with the face's O–H", "reaction_energy_with_the_by_product_in_the_gas_eV": {"r²SCAN+rVV10": -0.61, "rev-vdW-DF2": -0.71, "optB88-vdW": -0.88, "HSE06-D3(BJ)": -0.87, "ωB97M-V": -0.67, "spread": "0.27 eV (44%)"}, "desorption_barrier_of_the_by_product_eV": {"r²SCAN+rVV10": 1.17, "rev-vdW-DF2": 0.89, "optB88-vdW": 1.08, "HSE06-D3(BJ)": 1.02, "ωB97M-V": 1.24, "spread": "0.35 eV (30%)"}, "vibrations": "calculated", "notes_on_the_results": {"doubts": ["Its energy rises all the way to its products, with no transition state."]}}}}, "inhibitor_on_the_clean_surfaces": {"TiN(100)": {"cell": "1.16 nm², 104 atoms before the gas, 3×3 k-points and 510 eV", "whole_molecule": {"held_by": "1 bond between its S and the face's Ti", "shortest_distances_Å": {"its S to the face's Ti": 2.68}, "bader_charge_of_the_bound_molecule_e": -0.04, "binding_energy_eV": {"r²SCAN+rVV10": -1.06, "rev-vdW-DF2": -0.93, "optB88-vdW": -1.07, "spread": "0.14 eV (13%)"}, "vibrations": "calculated", "desorption": {"log10_prefactor_per_second_at_250_C": 17.6, "log10_rate_constant_per_second": {"r²SCAN+rVV10": [6.0, 8.3, 9.8], "rev-vdW-DF2": [7.6, 9.6, 10.8], "optB88-vdW": [5.9, 8.2, 9.7], "spread": [1.7, 1.4, 1.1]}}}, "fastest_reaction_by_r²SCAN+rVV10_at_250_C": {"equation": "BuSH → SBu* + H*, by S–H scission, with the H going to the face's N", "doubts": ["Some of these results are doubtful; see the notes after them."], "sort": "scission of its S–H bond at the face's N", "lengths_at_its_top_Å": {"S–H, parting": 1.55, "H–N, forming": 1.45}, "bader_charge_of_the_gas's_atoms_at_its_end_e": -0.27, "vibrations": "calculated and estimated", "log10_prefactor_per_second_at_250_C": 13.4, "notes_on_the_results": {"doubts": ["By r²SCAN+rVV10 at 250 °C its H could return within a second, so its rate holds only if that H is carried off."]}}, "other_reactions": [{"equation": "BuSH → SBu* + H*, by S–H scission, on the face's metal atoms"}, {"equation": "BuSH → SH* + C₄H₉*"}]}, "SiO₂": {"cell": "1.45 nm², 101 atoms before the gas, 1×1 k-points and 540 eV", "whole_molecule": {"held_by": "2 hydrogen bonds between its S and the face's H", "shortest_distances_Å": {"its S to the face's H": 2.17}, "bader_charge_of_the_bound_molecule_e": 0.09, "binding_energy_eV": {"r²SCAN+rVV10": -0.94, "rev-vdW-DF2": -0.9, "optB88-vdW": -1.14, "HSE06-D3(BJ)": -1.03, "ωB97M-V": -0.94, "spread": "0.24 eV (26%)"}, "vibrations": "calculated", "desorption": {"log10_prefactor_per_second_at_250_C": 17.4, "log10_rate_constant_per_second": {"r²SCAN+rVV10": [7.6, 9.5, 10.8], "rev-vdW-DF2": [8.1, 9.9, 11.1], "optB88-vdW": [5.2, 7.5, 9.1], "HSE06-D3(BJ)": [6.5, 8.6, 10.0], "ωB97M-V": [7.6, 9.5, 10.8], "spread": [2.9, 2.4, 2.0]}}}, "fastest_reaction_by_r²SCAN+rVV10_at_250_C": {"equation": "OH* + BuSH → SBu* + H₂O", "sort": "condensation of its S–H with the face's O–H group", "lengths_at_its_top_Å": {"S–H, parting": 1.68, "Si–O, parting": 1.74, "H–O, forming": 1.16, "Si–S, forming": 2.47}, "desorption_barrier_of_the_by_product_eV": {"r²SCAN+rVV10": 0.2, "rev-vdW-DF2": 0.06, "optB88-vdW": 0.13, "HSE06-D3(BJ)": 0.06, "ωB97M-V": 0.17, "spread": "0.14 eV (70%)"}, "vibrations": "calculated", "log10_prefactor_per_second_at_250_C": 11.9}, "other_reactions": [{"equation": "BuSH → SBu* + H*, by S–H scission, opening one of the face's Si–O bonds", "notes_on_the_results": {"doubts": ["At 250 °C its product mostly falls back.", "A path with a saddle 0.12 eV lower was passed over, for its poorer product or its other stages."]}}]}}, "inhibitor_layers": {"TiN(100)": {"form": "a layer of C₄H₉S from BuSH, held by S–Ti bonds (BuSH → C₄H₉S* + ½ H₂)", "doubts": ["Some of these results are doubtful; see the notes after them."], "molecules_in_the_cell": 10, "molecules_per_nm2": 5.6, "height_Å": 7.6, "bonds_to_the_face": {"S–Ti": {"for_each_molecule": 1.8, "mean_Å": 2.59}}, "share_of_the_face_hidden_from_above": 1.0, "widest_opening_from_above_Å": 0.1, "widest_opening_with_one_missing_Å": 0.3, "energy_of_adding_the_first_eV": {"r²SCAN+rVV10": -1.57, "rev-vdW-DF2": -1.33, "optB88-vdW": -1.49, "spread": "0.24 eV (15%)"}, "loss_by_heat": {"equation": "C₄H₉S* → C₄H₉* + S*", "doubts": ["Like thiolates on this face pass their alkyl to a neighbour's S, over far lower tops. No such path was calculated here, so the layer may go sooner than this.", "Some of these results are doubtful; see the notes after them."], "reaction_energy_eV": {"r²SCAN+rVV10": 2.25, "rev-vdW-DF2": 2.47, "optB88-vdW": 2.38, "spread": "0.22 eV (10%)"}, "vibrations": "calculated and estimated", "notes_on_the_results": {"doubts": ["By r²SCAN+rVV10 at 250 °C its product mostly falls back, so its rate of crossing is an upper limit on its decomposing by this path.", "A stretch of its way has no located saddle, and a higher one may lie there.", "In C₄H₉S* → C₄H₉* + S* nothing was followed to the gas. Its products lie where the path ended, which may be far above their lowest places. So the molecule may decompose nearly as fast as it crosses that top.", "The layer is crowded, in that its weakest molecule gains up to 0.6 eV less than a lone one in r²SCAN+rVV10. Any one molecule's loss can relieve that, so a fast loss may only thin the layer."]}}, "loss_by_H₂": {"equation": "C₄H₉S* + H₂ → BuSH + H* (one of its paths)", "doubts": ["Some of these results are doubtful; see the notes after them."], "vibrations": "calculated", "notes_on_the_results": {"doubts": ["A stretch of its way has no located saddle, and a higher one may lie there.", "This is of H₂'s binding. No bound state of the whole molecule was found.", "The layer is crowded, in that its weakest molecule gains up to 0.6 eV less than a lone one in r²SCAN+rVV10. Any one molecule's loss can relieve that, so a fast loss may only thin the layer."]}}, "notes_on_the_results": {"doubts": ["The program warned of the cell with 8 molecules (density in vacuum).", "The program warned of the cell with 10 molecules (density in vacuum).", "The program warned of the cell with 11 molecules (density in vacuum)."]}}, "SiO₂": {"form": "a layer of C₄H₉S from BuSH, held by S–Si bonds, in place of some of the face's OH (BuSH + OH* → C₄H₉S* + H₂O)", "molecules_in_the_cell": 5, "molecules_per_nm2": 3.4, "height_Å": 3.5, "bonds_to_the_face": {"S–Si": {"for_each_molecule": 1.0, "mean_Å": 2.11}}, "share_of_the_face_hidden_from_above": 0.94, "widest_opening_from_above_Å": 1.6, "widest_opening_with_one_missing_Å": 2.4, "face's_protons_left_in_the_cell": {"O–H": 1}, "energy_of_adding_the_first_eV": {"r²SCAN+rVV10": 0.24, "rev-vdW-DF2": 0.19, "optB88-vdW": 0.06, "HSE06-D3(BJ)": 0.06, "ωB97M-V": 0.2, "spread": "0.18 eV (75%)"}, "notes_on_the_results": {"doubts": ["By r²SCAN+rVV10 this form wouldn't be taken up in 100 s at 100 Pa and then stay for a second, between 100 and 300 °C, so the layer may not form.", "At 200 °C, with the inhibitor at 100 Pa and what it gives off at 0.1 Pa, this layer's free energy is about 1.7 eV a cell above that of the clean face, by r²SCAN+rVV10 and a lone molecule's thermal terms. So it would fill only with more of the inhibitor, or less of that gas."]}}}, "precursor_on_a_full_layer": {"TiN(100)": {"cell": "1.78 nm², with 300 atoms in the slab and its layer, 2×2 k-points and a cutoff of 540 eV", "not_searched": ["The clean face's reaction Cu(dmap)₂ → C₁₀H₂₃CuN₂O₂* + H*, by C–H scission, with the H going to the face's N wasn't searched here."], "whole_molecule": {"held_by": "no bond or hydrogen bond, going by distances", "shortest_distances_Å": {"its Cu to an inhibitor's H": 2.92}, "height_of_its_Cu_above_the_undisturbed_layer's_highest_heavy_atom_Å": 3.4, "bader_charge_of_the_bound_molecule_e": 0.01, "binding_energy_eV": {"r²SCAN+rVV10": -0.6, "rev-vdW-DF2": -0.51, "optB88-vdW": -0.83, "spread": "0.32 eV (53%)"}, "vibrations": "estimated", "desorption": {"log10_rate_constant_per_second": {"r²SCAN+rVV10": ["at once", "at once", "at once"], "rev-vdW-DF2": ["at once", "at once", "at once"], "optB88-vdW": [10.8, 12.4, "at once"]}}}, "notes_on_the_results": {"doubts": ["The search met a form of the layer that lies 0.61 eV below the one that it was given, and its energies count from that."]}}, "SiO₂": "It wasn't calculated, since this layer isn't shown to stay at any of these temperatures, by any of the methods."}, "precursor_on_a_layer_with_one_molecule_missing": {"TiN(100)": {"cell": "1.78 nm², with 286 atoms in the slab and its layer, 2×2 k-points and a cutoff of 540 eV", "not_searched": ["The clean face's reaction Cu(dmap)₂ → C₁₀H₂₃CuN₂O₂* + H*, by C–H scission, with the H going to the face's N wasn't searched here."], "whole_molecule": {"held_by": "no bond or hydrogen bond, going by distances", "shortest_distances_Å": {"its Cu to an inhibitor's H": 2.84}, "height_of_its_Cu_above_the_undisturbed_layer's_highest_heavy_atom_Å": 2.8, "bader_charge_of_the_bound_molecule_e": 0.01, "binding_energy_eV": {"r²SCAN+rVV10": -0.62, "rev-vdW-DF2": -0.55, "optB88-vdW": -0.87, "spread": "0.32 eV (52%)"}, "vibrations": "estimated", "desorption": {"log10_rate_constant_per_second": {"r²SCAN+rVV10": ["at once", "at once", "at once"], "rev-vdW-DF2": ["at once", "at once", "at once"], "optB88-vdW": [10.2, 12.0, "at once"]}}}, "notes_on_the_results": {"doubts": ["The search met a form of the layer that lies 0.19 eV below the one that it was given, and its energies count from that."]}}, "SiO₂": "It wasn't calculated, since this layer isn't shown to stay at any of these temperatures, by any of the methods."}, "comparison": {"about": "These are calculated steps on ideal slabs, and no forecast of whether or where a film grows, even where the methods agree. A rule that we built on such steps called 22 of 50 published cases of selective deposition rightly (44%), where always saying “no selectivity” gets 25. What follows comes from the same states as the rates above. The precursor's uptake is how often an empty site gains it for at least a second. Where the bound molecule stays that long, every collision is assumed to count, less any that a calculated saddle before that state turns back. Otherwise it's the collisions times the chance of its likeliest reaction that leaves its central atom there. It has a range where a product can fall back or carry that atom off, or where the whole molecule, if it ignored its neighbours, would fill most sites but leaves within a second, as the further step that uses that state up takes a second or no time. Where r²SCAN+rVV10 has a by-product leave within that second, its calculated exit is the further step, and gives no range. By our own criterion the inhibitor stays where a lone molecule takes the layer's form within 100 s at 100 Pa, and then can't return to the gas within a second. A form that loses an H to a metal, or an acidic one to a bare metallic nitride's N or a metal's adsorbed O (whose hop to the metal is assumed), stays instead unless it's over 0.2 eV uphill in free energy, with that H adsorbed or gone as H₂ at 0.1 Pa, and always where we lack the H's energy. The layer is then taken to be complete, unless heat removes one of its molecules, or takes one over the top of a scission on a metal (other than a β hydrogen's), within a second, which may only thin it, and the precursor then has no rate. Nor has it where a form that wouldn't last crosses such a top, or loses one of two fragments other than H, sooner than it returns to the gas. Otherwise, where no form stays the surface is taken to be clean, though a few molecules may still break there, and where only another form does, whose layer wasn't calculated, the precursor has no rate. A layer is full by our own cut-off on what a further molecule gains, and a missing molecule's site is as it was before the inhibitor came. Further bonds, cross-links and reactions of a molecule's leftover ligands are left out, and only a few sorts of loss were searched. A form that has given off a by-product is assumed not to return, though on a hydroxylated oxide it might, by taking a neighbouring OH's proton.", "the_inhibitor's_fate": {"TiN(100)": {"note": "These leave out a possible way of decomposing, which wasn't searched.", "r²SCAN+rVV10": ["stays", "stays", "stays"], "rev-vdW-DF2": ["stays", "stays", "stays"], "optB88-vdW": ["stays", "stays", "stays"]}, "SiO₂": {"r²SCAN+rVV10": ["reacts too slowly to stay", "reacts too slowly to stay", "reacts too slowly to stay"], "rev-vdW-DF2": ["reacts too slowly to stay", "reacts too slowly to stay", "reacts too slowly to stay"], "optB88-vdW": ["reacts too slowly to stay", "reacts too slowly to stay", "reacts too slowly to stay"], "HSE06-D3(BJ)": ["reacts too slowly to stay", "reacts too slowly to stay", "reacts too slowly to stay"], "ωB97M-V": ["reacts too slowly to stay", "reacts too slowly to stay", "reacts too slowly to stay"]}}, "log10_of_the_precursor's_uptake_on_TiN(100)_over_that_on_SiO₂": {"without the inhibitor": {"r²SCAN+rVV10": [0.0, 0.0, 0.0], "rev-vdW-DF2": [0.0, 0.0, 0.0], "optB88-vdW": [0.0, 0.0, 0.0], "spread": [0.0, 0.0, 0.0]}}, "at_250_C": {"the inhibitor": "By r²SCAN+rVV10, on TiN(100) the inhibitor stays, and on SiO₂ it reacts too slowly to stay. On TiN(100) the layer's form lasts only if the H that it loses is carried off. On TiN(100) the layer may decompose far sooner than calculated, by a scission that wasn't searched.", "without the inhibitor": "By r²SCAN+rVV10, on TiN(100) the precursor binds by 4.4 eV and stays, and is assumed to be taken up at every collision, which is an upper limit, as any barrier on its way in is left out. On TiN(100) its bound state already has a bond far longer than in the gas, and so is partly reacted. On SiO₂ the precursor is taken up by reacting (O–H* + Cu(dmap)₂ → O–Cu(dmap)* + Hdmap), at about 10^4 s⁻¹. Its calculated uptake is within tenfold on the two by all 3 methods. It's over 1 s⁻¹ on both by all 3 methods."}}, "run_times": {"about": "Measured hours of all the calculations that this pair draws on, most of which other records share. A card is a GPU.", "programs": ["dft", "dft", "PET-MAD-S 1.6.0", "dft-python", "simple-dftd3 1.7"], "r²SCAN+rVV10": {"core_hours": 3462.47}, "rev-vdW-DF2": {"core_hours": 200.07}, "optB88-vdW": {"core_hours": 258.91}, "HSE06-D3(BJ)": {"core_hours": 9.07, "card_hours": 0.09}, "ωB97M-V": {"core_hours": 27.86, "card_hours": 0.15}, "searches, and other runs": {"core_hours": 1317.88, "card_hours": 0.22}}}